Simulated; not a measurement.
{"formula": "TlCl", "space_group": "Pm-3m", "property": "a structure, formation energy and energy above competing phases from up to four learned potentials", "method": {"name": "a look by learned potentials, starting from the crystal as relaxed in r²SCAN+rVV10", "program": "UPET 0.3.1; MACE 0.3.16; ASE 3.30", "run_in": "the learned potential PET-MAD", "as_run": ["Learned potentials relaxed the crystal again, with its symmetry kept, so the structure and all values here come from their relaxations and not from DFT's. They give no moments and no gap. This is PET-MAD's structure."], "in_general": "Up to four learned potentials, and not DFT, relax the crystal, its elements and its likeliest competing phases: PET-MAD 1.6 and PET-OMATPES, which learned r²SCAN, and PET-OMat and MACE-MPA-0, which learned PBE. The first that suits it gives the values. None has dispersion or tells magnetic orders apart. For nine in ten dense, nonmagnetic crystals, volume was within 1% of r²SCAN's, and energy above competing phases within 25 meV per atom. ASE relaxes each structure, and our own scripts compare their energies. A gas is taken as a solid, with a fixed correction to r²SCAN's gas in the potentials that learned that functional."}, "notes": ["potential | learned from | space group | volume (Å³ per atom) | formation energy (eV per atom) | height above the lowest mixture (meV per atom) | height above the formula's lowest other listed structure (meV per atom)", "Fixed settings of the potentials' relaxations of a crystal and its competing phases, unless a run says otherwise: BFGS moves the atoms and the cell together, in steps of up to 0.15 Å, until the forces are under 0.003 eV/Å or ten energies in a row lie within 0.04 meV per atom. It stops after 300 steps, or fewer in a cell of over 20 atoms, and has then settled only if its energy moved by under 2 meV per atom in the last fifth of those steps."], "structure": {"cell": {"a": 3.794}, "sites": [["Tl", "1a", 0, 0, 0], ["Cl", "1b", 0.5, 0.5, 0.5]], "relaxed_in": "r²SCAN+rVV10", "starting_structure": "a measured one from the Crystallography Open Database"}, "values": {"volume_in_a_learned_potential_at_its_own_relaxed_structure_in_Å³_per_atom": 28.25, "formation_energy_in_a_learned_potential_at_its_own_relaxed_structures_in_eV_per_atom": -1.198, "energy_above_competing_phases_in_a_learned_potential_at_its_own_relaxed_structures_in_meV_per_atom": -197}, "notes_on_the_results": {"notes": ["Learned potentials relaxed the crystal again, with its symmetry kept, so the structure and all values here come from their relaxations and not from DFT's. They give no moments and no gap. This is PET-MAD's structure.", "Relaxed TlCl: space group Pm-3m, 2 atoms in the primitive cell, 28.25 Å³ per atom, 7.05 g/cm³", "{\"group\": \"Pm-3m\", \"cell\": {\"a\": 3.837}, \"sites\": [[\"Tl\", \"1a\", 0, 0, 0], [\"Cl\", \"1b\", 0.5, 0.5, 0.5]]}", "Neighbours: Tl has 8 Cl at 3.32 Å [TlCl₈ cube]. Cl has 8 Tl at 3.32 Å. The shortest Tl–Tl distance is 3.84 Å.", "PET-MAD | r²SCAN | Pm-3m | 28.25 | −1.198 | −197 | 0", "PET-OMATPES | r²SCAN | Pm-3m | 28.25 | −1.172 | −172 | 5", "PET-OMat | PBE | Pm-3m | 29.60 | −0.981 | −134 | 49", "MACE-MPA-0 | PBE | Pm-3m | 29.50 | −0.975 | −125 | 48", "Each potential's energies are on its own scale. It relaxed the elements too, and the listed phases that were likeliest to compete: one compound of another formula and 2 other structures of this formula. In PET-MAD the energy above these competing phases is −197 meV per atom, which is the height above the mixture. The crystal lies within 5 meV per atom of the lowest other listed structure in that potential, which counts as a tie.", "In each potential, the lowest mixture is 92% Tl₅Cl₆ (from Alexandria, space group C2/m) and 8% elemental Tl (space group P6_3/mmc), by atoms. In PET-MAD and PET-OMATPES, the formula's lowest other listed structure is TlCl (from the Materials Project, space group Cmcm). In PET-OMat and MACE-MPA-0, it is TlCl (from the Materials Project, space group Fm-3m).", "Relaxing the crystal took 2 steps in PET-MAD, 0 steps in PET-OMATPES (from PET-MAD's result), 3 steps in PET-OMat and 3 steps in MACE-MPA-0."]}, "run_times": {"this_calculation": ["The learned potentials MACE-MPA-0, PET-MAD, PET-OMat and PET-OMATPES, relaxation in each, 8 runs: from 16 s (2 atoms) to 40 s (11 atoms) on 4 vCPUs (AMD EPYC), summing to 3.2 min."]}}